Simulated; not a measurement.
{"formula": "Na3VB6O13", "space_group": "P2_12_12_1", "property": "a calculation that gave no result", "of": "relaxed structure and ground state", "method": {"name": "r²SCAN", "program": "ABINIT 10.8.3", "in_general": "The crystal is relaxed with density functional theory in ABINIT, a plane-wave PAW code, using r²SCAN, a meta-GGA functional, with spin. DFT starts from a learned potential's guess (PET-MAD or PET-OMat) where that lies near the starting structure, and from the starting structure too where the guess goes far. A few collinear magnetic orders are tried wherever a moment survives, and the relaxation keeps the starting symmetry unless such an order lowers it. All this is at 0 K, for perfectly ordered crystals, without zero-point energy, spin–orbit coupling, a Hubbard U or long-range dispersion forces. ABINIT's PAW files are the JTH set, which was made with PBE."}, "notes": ["Its times may leave out other runs that it had begun."], "structure": {"relaxed_in": null, "starting_structure": "a measured one from the Crystallography Open Database", "before_relaxation": {"space_group": "P2_12_12_1", "cell": {"a": 7.736, "b": 10.188, "c": 12.57}, "sites": [["Na", "4a", 0.1306, 0.0018, 0.0246], ["Na", "4a", 0.2315, 0.2884, 0.2622], ["Na", "4a", 0.236, 0.721, 0.2615], ["V", "4a", 0.0479, 0.9927, 0.7483], ["B", "4a", 0.0315, 0.6298, 0.0751], ["B", "4a", 0.0324, 0.3701, 0.0746], ["B", "4a", 0.096, 0.0005, 0.2776], ["B", "4a", 0.1987, 0.2742, 0.5053], ["B", "4a", 0.1994, 0.726, 0.5051], ["B", "4a", 0.225, 0.5015, 0.9411], ["O", "4a", 0.0269, 0.8519, 0.8116], ["O", "4a", 0.0315, 0.117, 0.3147], ["O", "4a", 0.0365, 0.1083, 0.8386], ["O", "4a", 0.0358, 0.884, 0.3163], ["O", "4a", 0.108, 0.8393, 0.4981], ["O", "4a", 0.11, 0.4998, 0.0392], ["O", "4a", 0.1118, 0.1585, 0.4954], ["O", "4a", 0.124, 0.5103, 0.8428], ["O", "4a", 0.1614, 0.3841, 0.4459], ["O", "4a", 0.1652, 0.7283, 0.0754], ["O", "4a", 0.1669, 0.2728, 0.077], ["O", "4a", 0.1709, 0.6195, 0.4392], ["O", "4a", 0.2247, 0.0007, 0.2017]]}}, "notes_on_the_results": {"notes": ["Our own script stopped ABINIT's run of band energies, because its log had been silent for 30 minutes. But ABINIT logs only the first k-point of such a run, so it was probably still working. That is listed as an error, though the stop was ours."]}, "run_times": {"this_calculation": ["The learned potential PET-OMat, first guess at the structure, which DFT may not use (92 atoms): 46 s on 4 vCPUs (AMD EPYC).", "ABINIT, r²SCAN single point, 3 runs (92 atoms): from 54 min (24 k-points) to 55 min (8 k-points, spin-polarised, light settings) on 16 vCPUs (AMD EPYC), summing to 2.7 h.", "The learned potential PET-OMat, finite-difference Hessian to precondition DFT's relaxation, 2 runs (92 atoms): 45 to 50 s each on 4 vCPUs (AMD EPYC).", "ABINIT, r²SCAN relaxation, 2 runs (92 atoms): 3.1 h (4 k-points, 6 steps) and 5.4 h (8 k-points, 8 steps) on 16 vCPUs (AMD EPYC).", "ABINIT, r²SCAN single point with band energies, unfinished, 2 runs (92 atoms): 60 min (12 k-points) and 80 min (24 k-points) on 16 vCPUs (AMD EPYC).", "Together these used 217 vCPU-hours."]}}